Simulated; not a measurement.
{"formula": "Ba2ScInS5", "space_group": "Cmc2_1", "property": "surface energy and band edges", "of": {"face": "(0 2 1)", "terminations": ["S, with S at 0.44 Å and Sc at 0.99 Å beneath it as cut", "S, with S at 0.20 Å and In at 0.59 Å beneath it as cut"]}, "method": {"name": "r²SCAN+rVV10 on a slab", "program": "dft"}, "notes": ["The cut breaks 11.1 Ba–S (3.18 to 3.55 Å), 3.2 In–S (2.56 Å) and 3.2 Sc–S (2.87 Å) bonds per nm², for the two new faces together.", "The slab's two sides differ, so its energy and stress are their means, and any pair of numbers is in the order of the terminations.", "The slab is bare and stoichiometric. A learned potential (PET-OMat) chose its cut.", "The remaining notes are on the crystal's structure and ground state.", "The gap in r²SCAN+rVV10 is typically 20 to 30% too narrow, by our tests."], "caution": "Some of these results are doubtful; see the notes after them.", "values": {"mean_surface_energy_J_per_m2": null, "ionisation_energy_eV": null, "electron_affinity_eV": null}, "structure": {"cell": {"a": 4.031, "b": 17.85, "c": 12.78}, "sites": [["Ba", "4a", 0, 0.1171, 0], ["Ba", "4a", 0, 0.1361, 0.3744], ["Sc", "4a", 0, 0.2141, 0.6648], ["In", "4a", 0, 0.4469, 0.2399], ["S", "4a", 0, 0.0554, 0.6285], ["S", "4a", 0, 0.2893, 0.0367], ["S", "4a", 0, 0.3112, 0.3048], ["S", "4a", 0, 0.3511, 0.6832], ["S", "4a", 0, 0.4955, 0.9094]], "relaxed_in": "r²SCAN+rVV10", "starting_structure": "a calculated one from the Alexandria database", "slab": {"atoms": 54, "thickness_A": 22.0, "surface_cell": {"a": 4.03, "b": 15.72, "gamma": 82.6}}}, "ground_state": {"method": "r²SCAN+rVV10", "program": "dft", "energy_above_hull_meV_per_atom": 14, "magnetic_order": "none"}, "notes_on_the_results": {"notes": ["As cut, the slab has an electric field inside, from a polar cut or from charge that passes between its sides, and it wasn't relaxed. Another termination of this face needn't have one. Such a field tilts a slab's levels, and makes its energy depend on its thickness. So its figures are unreliable, and none is given as a value."], "on_the_method": {"known_error": "None applies, since it gives no value."}}, "run_times": {"this_property": ["The learned potential PET-OMat, first guess at the structure, which DFT may not use (18 atoms): 12 s on 4 vCPUs (Intel Xeon).", "The learned potential PET-OMat, screening and relaxations of candidate slabs, 4 runs (at most 128 atoms): from 58 s (1 face) to 6.8 min (14 faces) on 16 vCPUs (AMD EPYC), summing to 12 min.", "r²SCAN+rVV10 relaxation in a fixed cell, 4 runs (cell with vacuum): from 68 s (36 atoms, 8 k-points, 6 steps) to 3.1 min (162 atoms, 2 k-points, 8 steps) on 16 vCPUs (Intel Xeon), summing to 8.2 min.", "r²SCAN+rVV10 single point, 11 runs: from 25 s (36 atoms, 10 k-points, cell with vacuum) to 4.9 min (54 atoms, 56 k-points, cell with vacuum) on 16 vCPUs (Intel Xeon), summing to 20 min.", "r²SCAN+rVV10 single point, 5 runs: from 28 s (36 atoms, 3 k-points, cell with vacuum) to 45 s (18 atoms, 48 k-points) on 4 vCPUs (Intel Xeon), summing to 2.7 min.", "r²SCAN+rVV10 single point with band energies, 2 runs (cell with vacuum): 1.7 min (54 atoms, 10 k-points, bands at 21 k-points) and 14 min (162 atoms, 4 k-points, bands at 12 k-points) on 16 vCPUs (Intel Xeon).", "r²SCAN+rVV10 single point with band energies, 2 runs (18 atoms, bands at 1 k-point): 20 s (20 k-points) and 21 s (24 k-points) on 4 vCPUs (Intel Xeon).", "HSE06 single point with band energies (18 atoms, 24 k-points, bands at 1 k-point): 33 s on 16 vCPUs (Intel Xeon).", "HSE06 single point, 2 runs (cell with vacuum): 68 s (36 atoms, 3 k-points) and 2.3 min (108 atoms, 1 k-point) on 16 vCPUs (Intel Xeon).", "Together these used 16 vCPU-hours.", "These runs were for 4 cuts of its faces together."]}}